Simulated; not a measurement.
{"formula": "BaYAgS3", "space_group": "C2/m", "property": "spin–orbit splittings at the band edges", "method": {"name": "r²SCAN with spin–orbit coupling", "program": "dft", "known_error": "In our tests on 11 semiconductors with no atom heavier than tellurium, r²SCAN's split-off energies were typically 5% under the measured ones (in Carrier and Wei, arXiv:cond-mat/0403409), while its gaps are usually too narrow, and its spin splittings have had only one test against measurement (Sakano et al., arXiv:1205.3005)."}, "notes": ["The bands, and so the gap, were made self-consistent with spin–orbit coupling, with no atom moved.", "The crystal has an inversion, which with time reversal keeps every level twofold, so no band's spins are split.", "Coordinates of k are in the reciprocal axes of the conventional cell.", "The remaining notes are on the crystal's structure and ground state.", "r²SCAN+rVV10 puts Cu's and Ag's filled d levels too high, so such a compound's gap is typically 0.6 to 1.1 eV too narrow, and can close."], "caution": "The crystal's structure or ground state is in some doubt; see the notes after the results.", "values": {"r²SCAN_gap_without_the_coupling_eV": 1.23, "r²SCAN_gap_with_the_coupling_eV": 1.22, "valence_top_at": "Γ", "conduction_bottom_at": "zone-boundary point k = (1, 0, 0)", "valence_spin_splitting_meV": 0, "valence_spin_splitting_coefficient_α_eV_Å": 0, "conduction_spin_splitting_meV": 0, "conduction_spin_splitting_coefficient_α_eV_Å": 0}, "structure": {"cell": {"a": 17.456, "b": 4.042, "c": 8.522, "beta": 103.05}, "sites": [["Ag", "4i", 0.0185, 0, 0.71], ["Ba", "4i", 0.3648, 0, 0.93], ["Y", "4i", 0.3363, 0, 0.4186], ["S", "2a", 0, 0, 0], ["S", "2d", 0, 0.5, 0.5], ["S", "4i", 0.1737, 0, 0.3681], ["S", "4i", 0.1765, 0, 0.8041]], "relaxed_in": "r²SCAN+rVV10", "starting_structure": "a calculated one from the Open Quantum Materials Database"}, "ground_state": {"method": "r²SCAN+rVV10", "program": "dft", "energy_above_hull_meV_per_atom": 17, "magnetic_order": "none"}, "notes_on_the_results": {"notes": ["Without the coupling, neither edge is a threefold level that lies clear of the other bands, so no split-off energy is given.", "The remaining notes are on the crystal's structure and ground state.", "The crystal lies 17 meV per atom above another structure of this formula, one from OQMD in space group Cmcm."]}, "run_times": {"this_property": ["r²SCAN single point, 2 runs (12 atoms): 9 s (36 k-points) and 20 s (162 k-points) on 4 vCPUs (AMD EPYC).", "r²SCAN single point with band energies (12 atoms, 36 k-points, bands at 86 k-points): 9 s on 16 vCPUs (AMD EPYC).", "r²SCAN single point with band energies (12 atoms, 36 k-points, bands at 10 k-points): 12 s on 4 vCPUs (AMD EPYC).", "r²SCAN+SOC single point with band energies (12 atoms, 36 k-points, with a search for the band edges over many further k-points): 14 s on 16 vCPUs (AMD EPYC).", "Together these used 8.9 vCPU-minutes."]}}